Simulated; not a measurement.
{"formula": "WS2", "space_group": "R3m", "property": "point defect", "of": {"defect": "interstitial S"}, "method": {"name": "r²SCAN+rVV10 supercell at one k-point, searched from several starting structures in PBEsol, corrected for its size, and set against HSE06's band edges", "program": "VASP 6.6.1, with our DFT code for the band edges and the permittivity, and pydefect 0.10.1 for the correction", "known_error": "This sort of defect wasn't checked systematically, but donors' levels deeper than 0.1 eV were 0.4 eV from measured ones on average, and anion vacancies' 0.6 eV; formation energies were 0.5 eV off for Schottky and Frenkel pairs, nearly all in halides, and a like calculation of neutral oxygen vacancies was 0.8 eV off."}, "notes": ["Charges from +2 to −2 were calculated, in a supercell of 48 atoms whose images lie 9.6 Å apart. There, at one mean-value k-point, away from Γ, VASP relaxed 20 defect structures with PBEsol, and then, with r²SCAN+rVV10, the best at each charge that the defect held. A relaxation stops, often at its first step in the second functional, once it is predicted to gain under 4 meV more in the first or 8 meV in the second, and that gain is counted. One that runs out of steps may have up to 50 meV left. The size correction (after Kumagai and Oba) uses a static permittivity of 5.5 to 13.4 by axis.", "Only its likeliest places were calculated, so a lower one may have been missed. Only the nearest neighbours are listed, so longer bonds may be left out.", "The remaining notes are on the crystal's structure and ground state.", "The gap in r²SCAN+rVV10 is typically 20 to 30% too narrow, by our tests.", "With spin–orbit coupling a gap in r²SCAN+rVV10 is usually too narrow, so it needn't be nearer the real one than the gap without."], "caution": "Some of these results are doubtful; see the notes after them.", "structure": {"cell": {"a": 3.172, "c": 18.714}, "sites": [["W", "3a", 0, 0, 0], ["S", "3a", 0, 0, 0.2499], ["S", "3a", 0, 0, 0.4168]], "relaxed_in": "r²SCAN+rVV10", "starting_structure": "a measured one from the Crystallography Open Database"}, "values": {"host_band_gap_eV": 1.61, "stable_charges": [0], "transition_levels": [], "formation_energy_with_fermi_level_at_valence_band_top_eV": {"+1": 3.72, "0": 3.43, "-2": 7.37}, "formation_energy_with_fermi_level_in_mid_gap_eV": 3.43, "growth_for_these_energies": {"favours_the_defect": "most", "chemical_potentials_from_elements_at_0_K_eV": {"S": 0.0}, "in_equilibrium_with": ["elemental S"]}, "opposite_growth": {"chemical_potentials_from_elements_at_0_K_eV": {"S": -1.37}, "in_equilibrium_with": ["elemental W"], "adds_to_formation_energy_eV": 1.37}}, "ground_state": {"method": "r²SCAN+rVV10", "program": "our DFT code", "energy_above_hull_meV_per_atom": 0, "magnetic_order": "none"}, "notes_on_the_results": {"notes": ["Aligned by the mean electrostatic potential, HSE06's valence-band top lies 0.23 eV below r²SCAN+rVV10's, and its conduction-band bottom 0.20 eV above r²SCAN+rVV10's, whose gap is 1.18 eV with the supercell's settings. These values leave out spin–orbit coupling, which narrows the ground state's gap by 0.13 eV. Unless it is said below, a deep level stays put while those edges move, so its depth changes by that edge's shift.", "The defect is neutral at every Fermi level, with no level in the gap. No positive state was found to be stable in the gap (though the crossing (+1/0) lies only 0.29 eV inside the valence band). No negative state was found to be stable in the gap (though the crossing (0/−2) lies only 0.37 eV inside the conduction band).", "At a charge of 0, it has 1 S at 1.86 Å.", "At a charge of −2 it or the atoms near it can rearrange, but the best such structure that was found misses being stable by 0.73 eV where it comes nearest: it has 6 S at 2.42 to 2.55 Å.", "With the Fermi level at the valence-band top, the formation energy is 4.87 eV at a charge of +2. By these runs that charge is never stable, and in a larger cell the defect may not keep it."]}, "run_times": {"this_property": ["Our DFT code, r²SCAN single point, 2 runs (3 atoms): 2 s (196 k-points) and 3 s (722 k-points) on 4 vCPUs (AMD EPYC).", "Our DFT code, r²SCAN single point with band energies, 3 runs (3 atoms): from 3 s (196 k-points, bands at 37 k-points) to 4 s (196 k-points, bands at 151 k-points) on 4 vCPUs (AMD EPYC), summing to 10 s.", "Our DFT code, HSE06 single point with band energies (3 atoms, 432 k-points, bands at 2 k-points): 15 s on 16 vCPUs (AMD EPYC).", "Our DFT code, r²SCAN DFPT Γ-point phonons, permittivity and Born charges with their ground state (3 atoms, 338 k-points, further k-points of its own for the field's response): 11 s on 4 vCPUs (AMD EPYC).", "pydefect, finite-size charge corrections, 17 runs: 2 s each on 4 vCPUs (AMD EPYC), summing to 34 s.", "Its runs, timed or not, include those on the perfect crystal, and any on an element, but not those behind its hull of competing phases."]}}